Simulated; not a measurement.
{"series": "Binding of NO₃⁻, to give M(II) with 1 × nitrate, at a net charge of +1", "what_changes": "the element M", "about": "These values are gathered from the members' own records, and the series may have further members that aren't given here. A pair of members is compared in the methods that have both. The methods disagree on it if two put it in opposite orders, each by more than any stated margin, and it's otherwise too close to tell if one is within that margin. Signs are counted likewise. A percentage is null where the mean size is within the margin. Agreement between methods doesn't show that they're right.", "quantities": [{"quantity": "log₁₀ K of binding, with 12 outer waters", "methods_and_checks": ["Single points in def2-TZVPD and SMD water, with any CCSD(T) in a local approximation (DLPNO) and near its basis limit, on B3LYP-D4's structures and vibrations of the lowest forms that a learned potential proposed, at 25 °C. Any CCSD(T) has ωB97M-V's outer waters. All methods share their arrangements, which scatter by about 6 kJ/mol a solute, so small differences between members may be chance. Against 553 binding constants that were measured, or follow from measured constants, ωB97M-V's values with 12 outer waters were 2.5 powers of ten off on average (50% of their mean size), with a mean error of +1.8. The other methods' average misses were: PBE0-D3(BJ) 3.3, r²SCAN-D4 2.9, CCSD(T) 2.5 (on 131). Between like-charged cases that differ only in the ion or the ligand, the 2741 changes were off by 67% of their measured mean size, and 92% of the 1754 of a power of ten or more had the right sign. Within one oxidation state, the 2708 changes were off by 67% of their measured mean size, and 92% of the 1736 of a power of ten or more had the right sign. The check of ωB97M-V, whose marks were 2 powers of ten, 50% and 85%, was missed."], "members": [{"member": "Mg", "note": "[Mg(H₂O)₆]²⁺ + NO₃⁻ ⇌ [Mg(NO₃)(H₂O)₅]⁺ + H₂O.", "ωB97M-V": 0.0, "PBE0-D3(BJ)": 0.3, "r²SCAN-D4": -0.1}, {"member": "Ca", "note": "[Ca(H₂O)₈]²⁺ + NO₃⁻ ⇌ [Ca(NO₃)(H₂O)₆]⁺ + 2 H₂O.", "ωB97M-V": 3.6, "PBE0-D3(BJ)": 4.7, "r²SCAN-D4": 3.4}, {"member": "Mn", "note": "[Mn(H₂O)₆]²⁺ + NO₃⁻ ⇌ [Mn(NO₃)(H₂O)₅]⁺ + H₂O.", "ωB97M-V": -0.1, "PBE0-D3(BJ)": 0.4, "r²SCAN-D4": 0.3}, {"member": "Fe", "note": "[Fe(H₂O)₆]²⁺ + NO₃⁻ ⇌ [Fe(NO₃)(H₂O)₅]⁺ + H₂O.", "ωB97M-V": -1.1, "PBE0-D3(BJ)": -0.9, "r²SCAN-D4": -0.8}, {"member": "Co", "note": "[Co(H₂O)₆]²⁺ + NO₃⁻ ⇌ [Co(NO₃)(H₂O)₅]⁺ + H₂O.", "ωB97M-V": 0.6, "PBE0-D3(BJ)": 1.4, "r²SCAN-D4": 1.3}, {"member": "Ni", "note": "[Ni(H₂O)₆]²⁺ + NO₃⁻ ⇌ [Ni(NO₃)(H₂O)₅]⁺ + H₂O.", "ωB97M-V": 0.9, "PBE0-D3(BJ)": 2.4, "r²SCAN-D4": 2.0}, {"member": "Cu", "note": "[Cu(H₂O)₆]²⁺ + NO₃⁻ ⇌ [Cu(NO₃)(H₂O)₅]⁺ + H₂O.", "ωB97M-V": 0.7, "PBE0-D3(BJ)": 1.8, "r²SCAN-D4": 1.8}, {"member": "Zn", "note": "[Zn(H₂O)₆]²⁺ + NO₃⁻ ⇌ [Zn(NO₃)(H₂O)₅]⁺ + H₂O.", "ωB97M-V": 0.4, "PBE0-D3(BJ)": 1.1, "r²SCAN-D4": 0.8, "CCSD(T)": 1.0}, {"member": "Sr", "note": "[Sr(H₂O)₉]²⁺ + NO₃⁻ ⇌ [Sr(NO₃)(H₂O)₈]⁺ + H₂O.", "ωB97M-V": 0.8, "PBE0-D3(BJ)": 1.6, "r²SCAN-D4": 1.5}, {"member": "Ru", "note": "[Ru(H₂O)₆]²⁺ + NO₃⁻ ⇌ [Ru(NO₃)(H₂O)₅]⁺ + H₂O. Its record lists a doubt.", "ωB97M-V": 2.9, "PBE0-D3(BJ)": 4.9, "r²SCAN-D4": 6.4, "CCSD(T)": 4.1}, {"member": "Pd", "note": "[Pd(H₂O)₄]²⁺ + NO₃⁻ ⇌ [Pd(NO₃)(H₂O)₃]⁺ + H₂O. Its record lists a doubt.", "ωB97M-V": 1.0, "PBE0-D3(BJ)": 1.4, "r²SCAN-D4": 2.3, "CCSD(T)": 2.6}, {"member": "Cd", "note": "[Cd(H₂O)₇]²⁺ + NO₃⁻ ⇌ [Cd(NO₃)(H₂O)₅]⁺ + 2 H₂O.", "ωB97M-V": 1.4, "PBE0-D3(BJ)": 3.4, "r²SCAN-D4": 2.4}, {"member": "Sn", "note": "[Sn(H₂O)₅]²⁺ + NO₃⁻ ⇌ [Sn(NO₃)(H₂O)₃]⁺ + 2 H₂O.", "ωB97M-V": 1.0, "PBE0-D3(BJ)": 1.8, "r²SCAN-D4": 1.9}, {"member": "Ba", "note": "[Ba(H₂O)₉]²⁺ + NO₃⁻ ⇌ [Ba(NO₃)(H₂O)₈]⁺ + H₂O.", "ωB97M-V": 2.5, "PBE0-D3(BJ)": 4.5, "r²SCAN-D4": 3.9}, {"member": "Pt", "note": "[Pt(H₂O)₄]²⁺ + NO₃⁻ ⇌ [Pt(NO₃)(H₂O)₃]⁺ + H₂O.", "ωB97M-V": 0.0, "PBE0-D3(BJ)": 0.7, "r²SCAN-D4": 1.6, "CCSD(T)": 1.8}, {"member": "Hg", "note": "[Hg(H₂O)₆]²⁺ + NO₃⁻ ⇌ [Hg(NO₃)(H₂O)₅]⁺ + H₂O.", "ωB97M-V": 2.0, "PBE0-D3(BJ)": 2.5, "r²SCAN-D4": 2.7, "CCSD(T)": 2.9}, {"member": "Pb", "note": "[Pb(H₂O)₆]²⁺ + NO₃⁻ ⇌ [Pb(NO₃)(H₂O)₄]⁺ + 2 H₂O.", "ωB97M-V": 0.7, "PBE0-D3(BJ)": -0.3, "r²SCAN-D4": 0.7}], "agreement": {"margin": 0.5, "all methods": {"on_each_member's_sign": {"agree": 12, "disagree": 0, "too_close_to_tell": 5}, "on_each_pair's_order": {"agree": 85, "disagree": 5, "too_close_to_tell": 46}}, "PBE0-D3(BJ) against ωB97M-V": {"on_each_member's_sign": {"agree": 12, "disagree": 0, "too_close_to_tell": 5}, "on_each_pair's_order": {"agree": 91, "disagree": 4, "too_close_to_tell": 41}, "mean_difference": 0.847, "mean_absolute_difference_as_percent_of_the_mean_size": 83.2, "mean_absolute_difference_in_changes_between_members_as_percent_of_their_mean_size": 63.4}, "r²SCAN-D4 against ωB97M-V": {"on_each_member's_sign": {"agree": 13, "disagree": 0, "too_close_to_tell": 4}, "on_each_pair's_order": {"agree": 88, "disagree": 2, "too_close_to_tell": 46}, "mean_difference": 0.871, "mean_absolute_difference_as_percent_of_the_mean_size": 78.2, "mean_absolute_difference_in_changes_between_members_as_percent_of_their_mean_size": 67.6}, "CCSD(T) against ωB97M-V": {"on_each_member's_sign": {"agree": 3, "disagree": 0, "too_close_to_tell": 2}, "on_each_pair's_order": {"agree": 8, "disagree": 0, "too_close_to_tell": 2}, "mean_difference": 1.22, "mean_absolute_difference_as_percent_of_the_mean_size": 96.8, "mean_absolute_difference_in_changes_between_members_as_percent_of_their_mean_size": 41.9}}}, {"quantity": "log₁₀ K of binding, with no outer waters", "methods_and_checks": ["Single points in def2-TZVPD and SMD water, with any CCSD(T) in a local approximation (DLPNO) and near its basis limit, on B3LYP-D4's structures and vibrations of the lowest forms that a learned potential proposed, at 25 °C. Each species' form was chosen by ωB97M-V, allowing for outer waters, and so needn't be its lowest without them, or in another method. Against 553 binding constants that were measured, or follow from measured constants, ωB97M-V's values with no outer waters were 9.3 powers of ten off on average (185% of their mean size), with a mean error of +9.3. The other methods' average misses were: PBE0-D3(BJ) 10.0, r²SCAN-D4 10.1, LC-ωPBE-D3(BJ) 10.4, CCSD(T) 9.1 (on 188). Between like-charged cases that differ only in the ion or the ligand, the 2741 changes were off by 121% of their measured mean size, and 93% of the 1754 of a power of ten or more had the right sign. Within one oxidation state, the 2708 changes were off by 120% of their measured mean size, and 93% of the 1736 of a power of ten or more had the right sign. The check of ωB97M-V, whose marks were 2 powers of ten, 50% and 85%, was missed."], "members": [{"member": "Mg", "note": "[Mg(H₂O)₆]²⁺ + NO₃⁻ ⇌ [Mg(NO₃)(H₂O)₅]⁺ + H₂O.", "ωB97M-V": 0.5, "PBE0-D3(BJ)": 0.5, "r²SCAN-D4": 0.9, "LC-ωPBE-D3(BJ)": 0.1}, {"member": "Ca", "note": "[Ca(H₂O)₉]²⁺ + NO₃⁻ ⇌ [Ca(NO₃)(H₂O)₆]⁺ + 3 H₂O.", "ωB97M-V": 6.0, "PBE0-D3(BJ)": 6.3, "r²SCAN-D4": 5.8, "LC-ωPBE-D3(BJ)": 7.1}, {"member": "Mn", "note": "[Mn(H₂O)₆]²⁺ + NO₃⁻ ⇌ [Mn(NO₃)(H₂O)₅]⁺ + H₂O.", "ωB97M-V": 1.5, "PBE0-D3(BJ)": 1.5, "r²SCAN-D4": 2.1, "LC-ωPBE-D3(BJ)": 1.1}, {"member": "Fe", "note": "[Fe(H₂O)₆]²⁺ + NO₃⁻ ⇌ [Fe(NO₃)(H₂O)₅]⁺ + H₂O.", "ωB97M-V": 1.6, "PBE0-D3(BJ)": 1.6, "r²SCAN-D4": 2.3, "LC-ωPBE-D3(BJ)": 1.2}, {"member": "Co", "note": "[Co(H₂O)₆]²⁺ + NO₃⁻ ⇌ [Co(NO₃)(H₂O)₅]⁺ + H₂O.", "ωB97M-V": 1.9, "PBE0-D3(BJ)": 1.9, "r²SCAN-D4": 2.8, "LC-ωPBE-D3(BJ)": 1.5}, {"member": "Ni", "note": "[Ni(H₂O)₆]²⁺ + NO₃⁻ ⇌ [Ni(NO₃)(H₂O)₅]⁺ + H₂O.", "ωB97M-V": 3.1, "PBE0-D3(BJ)": 2.8, "r²SCAN-D4": 3.9, "LC-ωPBE-D3(BJ)": 2.6}, {"member": "Cu", "note": "[Cu(H₂O)₆]²⁺ + NO₃⁻ ⇌ [Cu(NO₃)(H₂O)₅]⁺ + H₂O.", "ωB97M-V": 2.1, "PBE0-D3(BJ)": 2.2, "r²SCAN-D4": 3.8, "LC-ωPBE-D3(BJ)": 1.8}, {"member": "Zn", "note": "[Zn(H₂O)₆]²⁺ + NO₃⁻ ⇌ [Zn(NO₃)(H₂O)₅]⁺ + H₂O.", "ωB97M-V": 0.3, "PBE0-D3(BJ)": 0.3, "r²SCAN-D4": 0.9, "LC-ωPBE-D3(BJ)": -0.1, "CCSD(T)": 0.9}, {"member": "Sr", "note": "[Sr(H₂O)₉]²⁺ + NO₃⁻ ⇌ [Sr(NO₃)(H₂O)₈]⁺ + H₂O.", "ωB97M-V": 0.0, "PBE0-D3(BJ)": -0.1, "r²SCAN-D4": 0.3, "LC-ωPBE-D3(BJ)": -0.7}, {"member": "Ru", "note": "[Ru(H₂O)₆]²⁺ + NO₃⁻ ⇌ [Ru(NO₃)(H₂O)₅]⁺ + H₂O. Its record lists a doubt.", "ωB97M-V": 4.3, "PBE0-D3(BJ)": 4.9, "r²SCAN-D4": 7.2, "LC-ωPBE-D3(BJ)": 3.7, "CCSD(T)": 5.5}, {"member": "Pd", "note": "[Pd(H₂O)₄]²⁺ + NO₃⁻ ⇌ [Pd(NO₃)(H₂O)₃]⁺ + H₂O. Its record lists a doubt.", "ωB97M-V": 4.9, "PBE0-D3(BJ)": 5.4, "r²SCAN-D4": 7.4, "LC-ωPBE-D3(BJ)": 4.5, "CCSD(T)": 6.6}, {"member": "Cd", "note": "[Cd(H₂O)₇]²⁺ + NO₃⁻ ⇌ [Cd(NO₃)(H₂O)₅]⁺ + 2 H₂O.", "ωB97M-V": 3.6, "PBE0-D3(BJ)": 3.5, "r²SCAN-D4": 3.5, "LC-ωPBE-D3(BJ)": 3.9, "CCSD(T)": 5.1}, {"member": "Sn", "note": "[Sn(H₂O)₅]²⁺ + NO₃⁻ ⇌ [Sn(NO₃)(H₂O)₃]⁺ + 2 H₂O.", "ωB97M-V": 3.7, "PBE0-D3(BJ)": 3.4, "r²SCAN-D4": 3.9, "LC-ωPBE-D3(BJ)": 3.9, "CCSD(T)": 5.9}, {"member": "Ba", "note": "[Ba(H₂O)₉]²⁺ + NO₃⁻ ⇌ [Ba(NO₃)(H₂O)₈]⁺ + H₂O.", "ωB97M-V": 1.0, "PBE0-D3(BJ)": 0.9, "r²SCAN-D4": 1.4, "LC-ωPBE-D3(BJ)": 0.3}, {"member": "Pt", "note": "[Pt(H₂O)₄]²⁺ + NO₃⁻ ⇌ [Pt(NO₃)(H₂O)₃]⁺ + H₂O.", "ωB97M-V": 4.4, "PBE0-D3(BJ)": 5.2, "r²SCAN-D4": 7.1, "LC-ωPBE-D3(BJ)": 4.0, "CCSD(T)": 6.1}, {"member": "Hg", "note": "[Hg(H₂O)₆]²⁺ + NO₃⁻ ⇌ [Hg(NO₃)(H₂O)₅]⁺ + H₂O.", "ωB97M-V": 1.2, "PBE0-D3(BJ)": 1.3, "r²SCAN-D4": 2.0, "LC-ωPBE-D3(BJ)": 0.8, "CCSD(T)": 2.2}, {"member": "Pb", "note": "[Pb(H₂O)₆]²⁺ + NO₃⁻ ⇌ [Pb(NO₃)(H₂O)₄]⁺ + 2 H₂O.", "ωB97M-V": 1.1, "PBE0-D3(BJ)": 1.3, "r²SCAN-D4": 1.3, "LC-ωPBE-D3(BJ)": 0.9, "CCSD(T)": 2.0}], "agreement": {"margin": 0.5, "all methods": {"on_each_member's_sign": {"agree": 13, "disagree": 0, "too_close_to_tell": 4}, "on_each_pair's_order": {"agree": 100, "disagree": 3, "too_close_to_tell": 33}}, "PBE0-D3(BJ) against ωB97M-V": {"on_each_member's_sign": {"agree": 14, "disagree": 0, "too_close_to_tell": 3}, "on_each_pair's_order": {"agree": 114, "disagree": 0, "too_close_to_tell": 22}, "mean_difference": 0.1, "mean_absolute_difference_as_percent_of_the_mean_size": 8.5, "mean_absolute_difference_in_changes_between_members_as_percent_of_their_mean_size": 15.8}, "r²SCAN-D4 against ωB97M-V": {"on_each_member's_sign": {"agree": 14, "disagree": 0, "too_close_to_tell": 3}, "on_each_pair's_order": {"agree": 104, "disagree": 3, "too_close_to_tell": 29}, "mean_difference": 0.906, "mean_absolute_difference_as_percent_of_the_mean_size": 38.8, "mean_absolute_difference_in_changes_between_members_as_percent_of_their_mean_size": 49.6}, "LC-ωPBE-D3(BJ) against ωB97M-V": {"on_each_member's_sign": {"agree": 13, "disagree": 0, "too_close_to_tell": 4}, "on_each_pair's_order": {"agree": 110, "disagree": 0, "too_close_to_tell": 26}, "mean_difference": -0.271, "mean_absolute_difference_as_percent_of_the_mean_size": 18.9, "mean_absolute_difference_in_changes_between_members_as_percent_of_their_mean_size": 19.9}, "CCSD(T) against ωB97M-V": {"on_each_member's_sign": {"agree": 7, "disagree": 0, "too_close_to_tell": 1}, "on_each_pair's_order": {"agree": 21, "disagree": 0, "too_close_to_tell": 7}, "mean_difference": 1.35, "mean_absolute_difference_as_percent_of_the_mean_size": 46.0, "mean_absolute_difference_in_changes_between_members_as_percent_of_their_mean_size": 30.3}}}, {"quantity": "the product's shortest bond from the centre to that ligand, in Å", "methods_and_checks": ["B3LYP-D4 in C-PCM water, with no outer waters. Each species' form was chosen by ωB97M-V, allowing for outer waters, and so needn't be its lowest without them, or in another method."], "members": [{"member": "Mg", "note": "In [Mg(NO₃)(H₂O)₅]⁺.", "B3LYP-D4": 2.116}, {"member": "Ca", "note": "In [Ca(NO₃)(H₂O)₆]⁺.", "B3LYP-D4": 2.497}, {"member": "Mn", "note": "In [Mn(NO₃)(H₂O)₅]⁺.", "B3LYP-D4": 2.218}, {"member": "Fe", "note": "In [Fe(NO₃)(H₂O)₅]⁺.", "B3LYP-D4": 2.176}, {"member": "Co", "note": "In [Co(NO₃)(H₂O)₅]⁺.", "B3LYP-D4": 2.13}, {"member": "Ni", "note": "In [Ni(NO₃)(H₂O)₅]⁺.", "B3LYP-D4": 2.087}, {"member": "Cu", "note": "In [Cu(NO₃)(H₂O)₅]⁺.", "B3LYP-D4": 2.038}, {"member": "Zn", "note": "In [Zn(NO₃)(H₂O)₅]⁺.", "B3LYP-D4": 2.159}, {"member": "Sr", "note": "In [Sr(NO₃)(H₂O)₈]⁺.", "B3LYP-D4": 2.745}, {"member": "Ru", "note": "In [Ru(NO₃)(H₂O)₅]⁺.", "B3LYP-D4": 2.075}, {"member": "Pd", "note": "In [Pd(NO₃)(H₂O)₃]⁺.", "B3LYP-D4": 2.009}, {"member": "Cd", "note": "In [Cd(NO₃)(H₂O)₅]⁺.", "B3LYP-D4": 2.491}, {"member": "Sn", "note": "In [Sn(NO₃)(H₂O)₃]⁺.", "B3LYP-D4": 2.296}, {"member": "Ba", "note": "In [Ba(NO₃)(H₂O)₈]⁺.", "B3LYP-D4": 2.89}, {"member": "Pt", "note": "In [Pt(NO₃)(H₂O)₃]⁺.", "B3LYP-D4": 2.017}, {"member": "Hg", "note": "In [Hg(NO₃)(H₂O)₅]⁺.", "B3LYP-D4": 2.511}, {"member": "Pb", "note": "In [Pb(NO₃)(H₂O)₄]⁺.", "B3LYP-D4": 2.593}]}]}